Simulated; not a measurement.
{"formula": "CdBe2Se3", "space_group": "Fdd2", "property": "point defect", "of": {"defect": "Cd vacancy"}, "method": {"name": "r²SCAN supercell at one k-point, searched from several starting structures in PBEsol, corrected for its size, and set against HSE06's band edges", "program": "VASP 6.6.1, with our DFT code for the band edges and the permittivity, and pydefect 0.10.1 for the correction", "known_error": "This sort of defect wasn't checked systematically, but donors' levels deeper than 0.1 eV were 0.4 eV from measured ones on average, and anion vacancies' 0.6 eV, and localised holes were up to 0.8 eV too deep; formation energies were 0.5 eV off for Schottky and Frenkel pairs, nearly all in halides, and a like calculation of neutral oxygen vacancies was 0.8 eV off."}, "notes": ["Charges from +4 to −2 were calculated, in a supercell of 72 atoms whose images lie 10.8 Å apart. There, at one mean-value k-point, away from Γ, VASP relaxed 44 defect structures with PBEsol, and then, with r²SCAN, the best at each charge that the defect held. A relaxation stops, often at its first step in the second functional, once it is predicted to gain under 4 meV more in the first or 8 meV in the second, and that gain is counted. One that runs out of steps may have up to 50 meV left. The size correction (after Kumagai and Oba) uses a static permittivity of 8.8 to 9.3 by axis.", "At a charge of 0 or above, the vacancy's holes can bond the anions around it in many ways. So further starting structures brought those anions together, or moved one towards the empty site. The most promising new structures, if any, were also relaxed in r²SCAN, and count where it finds them clearly lower. A still lower one isn't ruled out.", "The remaining notes are on the crystal's structure and ground state.", "The gap in r²SCAN is typically 20 to 30% too narrow, by our tests."], "caution": "Some of these results are doubtful; see the notes after them.", "structure": {"cell": {"a": 7.817, "b": 23.376, "c": 10.769}, "sites": [["Cd", "16b", 0.0056, 0.172, 0], ["Be", "8a", 0, 0, 0.0007], ["Be", "8a", 0, 0, 0.4989], ["Be", "16b", 0.0016, 0.1649, 0.4972], ["Se", "16b", 0.0033, 0.2635, 0.1389], ["Se", "16b", 0.0268, 0.4243, 0.6218], ["Se", "16b", 0.0283, 0.082, 0.6102]], "relaxed_in": "r²SCAN", "starting_structure": "a calculated one from the Alexandria database"}, "values": {"host_band_gap_eV": 3.34, "stable_charges": [2, 0, -1, -2], "further_charges_may_be_stable": true, "transition_levels": [{"charges": "+2/0", "above_valence_band_eV": 0.3, "below_conduction_band_eV": 3.04}, {"charges": "0/-1", "above_valence_band_eV": null, "below_conduction_band_eV": null}, {"charges": "-1/-2", "above_valence_band_eV": 1.22, "below_conduction_band_eV": 2.12, "kind": "hole localised at the defect"}], "formation_energy_with_fermi_level_at_valence_band_top_eV": {"+2": 1.24, "0": 1.84, "-1": 2.37, "-2": 3.59}, "formation_energy_with_fermi_level_in_mid_gap_eV": 0.25, "growth_for_these_energies": {"favours_the_defect": "most", "chemical_potentials_from_elements_at_0_K_eV": {"Cd": -1.53}, "in_equilibrium_with": ["the phases into which the crystal would decompose, in its place", "elemental Se", "solid CdSe from the Materials Project"]}, "opposite_growth": {"chemical_potentials_from_elements_at_0_K_eV": {"Cd": 0.0}, "in_equilibrium_with": ["the phases into which the crystal would decompose, in its place", "elemental Cd"], "adds_to_formation_energy_eV": 1.53}, "unpaired_electrons": {"+2": 0, "0": 0, "-1": 1, "-2": 0}, "capture_of_a_carrier": {"charge_before": -1, "captures": "electron", "zero_phonon_line_eV": 2.12, "relaxation_energy_eV": 0.38, "mean_phonon_energy_meV": 50, "huang_rhys_factor": 7.6, "classical_barrier_to_nonradiative_capture_eV": 1.97, "emission_peak_if_radiative_eV": 1.74, "emission_width_at_300_K_eV": 0.38}}, "ground_state": {"method": "r²SCAN", "program": "our DFT code", "energy_above_hull_meV_per_atom": 52, "magnetic_order": "none"}, "notes_on_the_results": {"notes": ["Aligned by the mean electrostatic potential, HSE06's valence-band top lies 0.31 eV below r²SCAN's, and its conduction-band bottom 0.11 eV above r²SCAN's, whose gap is 2.92 eV with the supercell's settings. Unless it is said below, a deep level stays put while those edges move, so its depth changes by that edge's shift.", "The level (+2/0) takes more than one electron at once, and there the charge +1 lies at most 0.30 eV higher (which is what a free hole adds to the charge of 0), so the size of any negative U isn't known. The level (0/−1) isn't settled, since if the localised hole comes out too deep, it comes out too near the valence band. The crossing (0/−2) doesn't depend on that, and lies 0.87 eV above the valence-band top. At the level (−1/−2) the hole is localised on a single Se (one with 3 Be neighbours). Its energy is taken from the orbital that it empties, in the distorted cell with that orbital filled, since r²SCAN would spread it out, and moves with the valence-band top from r²SCAN to HSE06.", "At a charge of −2, its 4 nearest Se (at first 2.61 Å away) move about 0.2 Å inwards. At a charge of 0, one Se atom nearby moves 1.0 Å, and then has 2 Be at 2.31 Å and 1 Se at 2.42 Å, while one other Se atom moves 0.9 Å. At a charge of +2, one Se atom nearby moves 3.1 Å, into the empty site, and then has 3 Se at 2.51 to 2.64 Å. At a charge of −1 the defect has the localised hole. 65% of its orbital is on one Se, with 7% on another Se nearby. The first Se's 3 bonds to Be, of 2.20 to 2.24 Å, lengthen by between 0.08 and 0.13 Å.", "These energies put the crystal 52 meV per atom above its competing phases of other formulas, so it is taken as level with them, which narrows the chemical potentials' range or fixes them.", "At a charge of −1 the defect can capture an electron from the conduction-band bottom, which frees 2.12 eV. The atoms then move, by 2.2 amu^½ Å in mass-weighted distance, and give 0.38 eV to phonons, so the emission peaks at 1.74 eV. Of that relaxation, 0.10 eV is the correction for the cell's size, mostly for the ions' polarisation beyond it. The motion and its forces are only those within the cell. By the forces that set off that motion, the phonons' mean energy is 50 meV, and so the Huang–Rhys factor is 7.6. That makes the band 0.33 eV wide at half its height in the cold, and 0.38 eV at 300 K. The two states' parabolas cross 2.0 eV up, which is the classical barrier to capture without light. Any error in HSE06's gap passes into these energies. Stiff modes rule the phonons' mean energy, so the Huang–Rhys factor is a lower bound. In our tests in GaN, this method's emission peaks were 0.15 to 0.9 eV too low.", "These further numbers aren't settled. A state at a charge of +1 isn't counted, since this method can't put a further, loosely held hole on the same footing as the trapped first one. If it is counted, then by r²SCAN's own states, at +4, +3, +2, +1, 0, −1 and −2, without the trapped one, (+2/+1) lies 0.26 eV above the valence-band top, and (+1/0) lies 0.34 eV above the valence-band top.", "The charge +1 came out stable among r²SCAN's own states, so the level that skips it may be false.", "These numbers aren't settled, and are only for information. Counted from the valence-band top, the runs put the level (0/−1) at 0.53 eV.", "With the Fermi level less than 1.55 eV below the conduction-band bottom its energy is below zero, so it would form until it had pushed the Fermi level back. No growth is in equilibrium with so unstable a crystal. Its own atoms' chemical potentials are on average 0.05 eV higher than those that are used, and one element's may be many times that, which would shift the formation energies, but not the levels.", "The level (+2/0) lies inside r²SCAN's own valence band, and would leave the gap if it moved with that edge to HSE06's. At a charge of +2 it has in effect become Se on Cd's site beside a vacancy of Se. No barrier to that change was calculated, so a plain vacancy may persist, with other levels. Only the nearest neighbours are listed, so longer bonds may be left out. HSE06 often makes so wide a gap too narrow, by a few tenths of an eV or, in the widest, by over 2 eV, so levels may lie further from one edge or both than is given, and one just inside the true gap may be missed. The edges' error also passes into the formation energies of charged states, and of those with a shallow or localised carrier."]}, "run_times": {"this_property": ["Our DFT code, r²SCAN single point (24 atoms, 25 k-points): 26 s on 4 vCPUs (AMD EPYC).", "Our DFT code, HSE06 single point with band energies (24 atoms, 25 k-points, bands at 2 k-points): 4.1 min on 16 vCPUs (AMD EPYC).", "Our DFT code, r²SCAN single point with band energies (24 atoms, 48 k-points, bands at 4 k-points): 36 s on 4 vCPUs (AMD EPYC).", "Our DFT code, r²SCAN DFPT Γ-point phonons, permittivity and Born charges with their ground state (24 atoms, 32 k-points, further k-points of its own for the field's response): 3.4 min on 16 vCPUs (AMD EPYC).", "pydefect, finite-size charge corrections, 49 runs: 2 to 4 s each on 4 vCPUs, summing to 1.9 min.", "Its runs, timed or not, include those on the perfect crystal, and any on an element, but not those behind its hull of competing phases."]}}